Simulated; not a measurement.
{"formula": "Ba2AuGa7", "space_group": "P-4m2", "property": "relaxed structure and formation energy", "method": {"name": "r²SCAN", "program": "dft", "known_error": "On alloys and other crystals with few anions or none in our tests, it missed measured formation enthalpies by 0.05 eV per atom and volumes by 1.5% on average. Its competing phases and elements may have used any of our builds. Put on one zero, their energies agreed within 0.13 meV per atom in nine of ten, but about one magnetic run in fifty ended in another state."}, "notes": ["A learned potential took the relaxation's first steps, and DFT finished it. No distortion of lower symmetry was looked for, except any that an order of spins or orbitals brings, so the crystal may be unstable against one.", "The values with spin–orbit coupling rest on a further run, with no atom moved. All the others leave it out.", "The hull is built from a list of measured and predicted phases of these elements, in the same method. Most of those were relaxed by a learned potential and then loosely by DFT, which in a few left the potential's cell as it was.", "In our tests the cohesive energies of 22 transition metals missed by 0.4 eV per atom on average, and a compound carries its elements' errors in proportion.", "The states at the Fermi level are averaged over about 0.1 eV.", "A label such as Ga1 counts that element's sites, in the structure's order.", "The formation energy is relative to bcc Ba, fcc Au and α-Ga."], "values": {"formation_energy_eV_per_atom": -0.529, "energy_above_hull_meV_per_atom": 23, "cohesive_energy_eV_per_atom": 3.27, "band_gap_eV": 0.0, "states_at_fermi_level_per_eV_per_atom": 0.35, "unenhanced_sommerfeld_coefficient_mJ_per_K2_per_mol_of_atoms": 0.83, "density_g_per_cm3": 7.09, "volume_Å3_per_atom": 22.48, "magnetic_order": "none", "formation_energy_with_spin_orbit_eV_per_atom": -0.532, "band_gap_with_spin_orbit_eV": 0.0, "states_at_fermi_level_with_spin_orbit_per_eV_per_atom": 0.35, "dimensions_of_bonding": 3, "is_polar": false, "nearest_neighbours_Å": {"Au–Ga": 2.66, "Ga–Ga": 2.66, "Ba–Ga": 3.47}, "neighbours": {"Ba": "14 Ga at 3.47 to 3.55 Å and 2 Au at 3.55 Å", "Au": "8 Ga (4 at 2.66 and 4 at 3.22 Å) and 4 Ba at 3.55 Å", "Ga1": "4 Ga at 2.66 Å, 4 Au at 3.22 Å and 4 Ba at 3.55 Å [distorted cuboctahedron]", "Ga2 and Ga3": "8 Ga (4 at 2.67 and 4 at 3.22 Å) and 4 Ba at 3.53 Å [distorted cuboctahedron]", "Ga4": "5 Ga (1 at 2.66 and 4 at 2.67 Å) and 4 Ba at 3.47 Å", "Ga5": "3 Ga at 2.66 Å, 2 Au at 2.66 Å and 4 Ba at 3.49 Å"}, "lowest_mixture_of_other_formulas": [{"formula": "BaGa4", "space_group": "I4/mmm", "share_of_atoms": 0.5, "formation_energy_eV_per_atom": -0.509, "structure_is_from": "the Materials Project"}, {"formula": "BaAuGa3", "space_group": "Cmcm", "share_of_atoms": 0.5, "formation_energy_eV_per_atom": -0.594, "structure_is_by_analogy": true}], "energy_above_that_mixture_meV_per_atom": 23}, "structure": {"cell": {"a": 4.554, "c": 10.842}, "sites": [["Ba", "2g", 0, 0.5, 0.2508], ["Au", "1a", 0, 0, 0], ["Ga", "1b", 0.5, 0.5, 0], ["Ga", "1c", 0.5, 0.5, 0.5], ["Ga", "1d", 0, 0, 0.5], ["Ga", "2g", 0, 0.5, 0.6291], ["Ga", "2g", 0, 0.5, 0.874]], "relaxed_in": "r²SCAN", "before_relaxation": {"source": "a calculated one from the Alexandria database", "space_group": "P-4m2", "cell": {"a": 4.613, "c": 10.918}, "sites": [["Ba", "2g", 0, 0.5, 0.2527], ["Au", "1a", 0, 0, 0], ["Ga", "1b", 0.5, 0.5, 0], ["Ga", "1c", 0.5, 0.5, 0.5], ["Ga", "1d", 0, 0, 0.5], ["Ga", "2g", 0, 0.5, 0.6284], ["Ga", "2g", 0, 0.5, 0.8721]]}}, "notes_on_the_results": {"notes": ["Another structure of this formula, one built by analogy with a form of Ca₂AuGa₇, in space group P4mm, lies 16 meV per atom below the crystal. That structure has a formation energy of −0.545 eV per atom and 22.5 Å³ per atom, and is listed with 10 atoms in its primitive cell. On its own mesh of k-points, that structure's gap is zero in r²SCAN.", "No moments survive from a start with parallel spins."]}, "run_times": {"relaxation_and_ground_state": ["The learned potential PET-MAD, first guess at the structure, which DFT may not use (10 atoms): 9 s on 4 vCPUs (AMD EPYC).", "r²SCAN single point, 4 runs (10 atoms): from 13 s (144 k-points, light settings) to 30 s (384 k-points) on 4 vCPUs (AMD EPYC), summing to 79 s.", "r²SCAN relaxation (10 atoms, 192 k-points, 5 steps): 12 s on 16 vCPUs (AMD EPYC).", "r²SCAN single point with band energies (10 atoms, 196 k-points, bands at 121 k-points): 14 s on 16 vCPUs (AMD EPYC).", "r²SCAN single point with density of states (10 atoms, 147 k-points, 1,176-point k-mesh for the density of states): 15 s on 16 vCPUs (Intel Xeon).", "r²SCAN+SOC single point with density of states (10 atoms, 147 k-points, 1,176-point k-mesh for the density of states): 44 s on 16 vCPUs (AMD EPYC).", "Together these used 29 vCPU-minutes."]}}